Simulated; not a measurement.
{"material": "amorphous Zr₇₅La₁₇Hf₈ oxide", "family": "amorphous high-κ oxides", "design": {"base": "Zr", "second": "Hf", "second_percent": 8, "third": "La", "third_percent": 17, "fourth": null, "fourth_percent": 0, "nitrogen": 0}, "nominal_atomic_percent": {"Hf": 2.74, "La": 5.83, "O": 65.69, "Zr": 25.73}, "method": "One cell of this glass, which learned potentials quenched from the melt and DFT then relaxed. One cell's values scatter about the glass's. Springs kept the hot anions from pairing. So fast a quench leaves more disorder than a real glass has, and the composition may really crystallise or unmix. VASP then calculated the cells in r²SCAN+rVV10 at one k-point, without spin. A cell counts as relaxed if no force is over 0.15 eV/Å. A learned potential proposes how the ions follow a strain or a field, and directions in which it slides are pinned. That can leave one cell's modulus a fifth too high. The moduli are Voigt's averages, an upper bound. Neighbours are counted within 1.32 times the cation's usual distance to its three nearest anions, and their means are over the cations. The mean bond length averages each kind of bond's median. The formation energy is from the elements' crystals and molecules, whose runs had their own cutoff and k-meshes, with no correction. The electrons' responses are plain r²SCAN's. The spectrum is of independent electrons on a finer mesh, with the empty bands raised by HSE06's shift. Tauc's line is fitted where α is 30,000 to 200,000 per cm, and no gap is given where it ends well below the cells' lowest transitions. The index is at 633 nm, from ε∞ in a finite field, with that spectrum's dispersion.", "check_against_measurements": {"summary": "Against measurements on dense films and bulk glasses of oxides and oxynitrides, this method's mean error, and its root-mean-square error in a change, were: density 1% low and 5% (45 cases); Young's modulus 18% low and 21% (29 cases); index 1% high and 3% (34 cases); dielectric constant κ 3% low and 37% (76 cases); Tauc gap 13% low and 23% (31 cases, and 1 with no value). Over amorphous materials of all sorts, they were 1% high and 2% for 50 bond lengths, and 1% high and 13% for 53 coordination numbers. No formation energy or thermal conductivity was compared.", "properties": {"density": {"bar": "met", "least_change_taken_as_resolved": "12%"}, "Young's modulus": {"bar": "missed, with an error in a change of 21% (23% among films), against a bar of 11% and 64% for predicting no change", "least_change_taken_as_resolved": "26%"}, "refractive index": {"bar": "missed, with an error in a change of 4.1% among films, against a bar of 3.5% and 19% for predicting no change", "least_change_taken_as_resolved": "7%"}, "dielectric constant κ": {"bar": "missed, with an error in a change of 37% (45% among films), against a bar of 15% and 90% for predicting no change", "least_change_taken_as_resolved": "57%"}, "Tauc gap": {"bar": "missed, with an error in a change of 23%, against a bar of 9% and 39% for predicting no change", "least_change_taken_as_resolved": "26%"}, "mean bond length": {"bar": "missed, with an error in a change of 2.7% among films, against a bar of 2% and 22% for predicting no change", "least_change_taken_as_resolved": "4%"}, "mean coordination number": {"bar": "missed, with an error in a change of 13% (15% among films), against a bar of 10% and 69% for predicting no change", "least_change_taken_as_resolved": "17%"}}}, "known_limit": "In the comparison with measurements, five of nine films with much La or Zr had a calculated κ of 1.6 to 1.8 times the measured one, though two of LaLuO₃ had a third too little. So a rise in κ that comes from adding either may not be real.", "atoms_in_the_cell": {"Hf": 2, "La": 6, "O": 65, "Zr": 26}, "density_g_per_cm3": 5.956, "youngs_modulus_gpa": 146.112, "mean_coordination": 6.676, "mean_bond_length_angstrom": 2.208, "formation_energy_ev_per_atom": -3.697, "static_dielectric_constant": 22.685, "refractive_index": 2.175, "tauc_gap_ev": 5.041, "bulk_modulus_gpa": 129.698, "shear_modulus_gpa": 55.673, "electronic_dielectric_constant": 4.569, "hse06_gap_between_levels_at_gamma_ev": 4.558, "failures": [], "structure_from_the_learned_potential": {"cubic_cell_side_angstrom": 10.867, "positions_angstrom": {"Hf": [[6.293, 10.721, 4.426], [6.735, 6.635, 10.037]], "La": [[8.806, 1.308, 2.537], [3.429, 2.003, 4.897], [9.375, 8.178, 4.092], [10.072, 0.857, 9.957], [1.055, 3.217, 1.511], [1.396, 10.414, 2.332]], "O": [[7.56, 1.646, 4.639], [10.433, 6.44, 5.597], [1.875, 1.688, 6.804], [3.9, 3.568, 6.832], [4.668, 3.409, 1.623], [6.071, 8.011, 0.572], [7.375, 3.604, 2.549], [2.735, 0.056, 0.547], [5.278, 8.842, 3.993], [8.816, 5.445, 3.824], [2.665, 7.614, 6.218], [9.42, 10.613, 7.764], [8.554, 2.611, 0.185], [4.557, 0.035, 5.754], [8.196, 8.26, 9.959], [0.147, 8.379, 2.205], [1.339, 9.616, 7.77], [5.685, 3.708, 9.683], [6.832, 10.459, 9.066], [4.103, 6.153, 4.539], [6.302, 7.826, 8.428], [1.474, 0.867, 9.307], [8.592, 10.34, 0.729], [5.101, 0.966, 3.308], [0.676, 5.512, 2.802], [9.645, 7.745, 7.781], [10.105, 5.334, 8.371], [10.802, 1.132, 1.403], [5.318, 3.697, 4.423], [7.079, 10.54, 6.486], [10.257, 3.071, 3.253], [8.31, 5.372, 0.082], [3.197, 2.603, 10.735], [1.445, 5.692, 7.258], [6.026, 5.332, 0.987], [2.764, 8.375, 0.637], [4.463, 1.358, 8.352], [0.24, 9.638, 10.583], [3.683, 6.202, 1.837], [2.563, 1.742, 2.646], [6.801, 2.761, 6.74], [8.995, 2.376, 8.354], [1.875, 4.084, 4.821], [4.699, 6.272, 9.719], [6.384, 6.382, 3.415], [6.192, 1.268, 0.599], [2.026, 5.199, 0.383], [8.557, 7.578, 1.906], [7.963, 10.075, 3.564], [7.774, 7.739, 6.02], [4.912, 8.571, 6.528], [0.142, 3.664, 10.114], [2.055, 7.482, 8.956], [0.159, 6.791, 0.015], [4.034, 9.475, 8.93], [4.761, 5.984, 7.022], [9.191, 3.971, 5.891], [2.789, 8.488, 3.214], [2.092, 10.701, 4.797], [7.498, 5.257, 8.471], [5.009, 10.108, 1.35], [0.163, 9.061, 5.5], [10.046, 1.062, 5.485], [2.803, 4.378, 9.009], [6.9, 5.292, 5.98]], "Zr": [[4.93, 5.025, 2.963], [6.738, 9.981, 0.15], [4.437, 8.281, 1.877], [7.372, 3.684, 4.704], [5.243, 10.577, 7.692], [2.747, 2.296, 8.615], [8.064, 8.982, 7.868], [10.716, 4.551, 4.462], [3.945, 4.617, 10.799], [5.765, 4.139, 7.63], [6.668, 3.195, 0.588], [4.15, 1.26, 1.376], [9.769, 8.31, 0.43], [1.57, 6.868, 1.629], [3.413, 9.124, 5.035], [1.089, 5.491, 9.351], [2.959, 5.251, 6.052], [9.098, 4.03, 9.516], [8.821, 5.886, 6.793], [4.055, 7.535, 8.225], [5.84, 7.024, 5.44], [0.691, 0.089, 6.353], [2.112, 9.726, 9.821], [0.725, 7.754, 7.001], [7.891, 5.741, 2.102], [8.478, 1.335, 6.668]]}}, "structure_relaxed_by_dft": {"cubic_cell_side_angstrom": 10.866, "positions_angstrom": {"Hf": [[6.294, 10.718, 4.432], [6.741, 6.632, 10.033]], "La": [[8.798, 1.312, 2.529], [3.429, 2.0, 4.89], [9.379, 8.166, 4.086], [10.064, 0.848, 9.957], [1.047, 3.205, 1.512], [1.4, 10.411, 2.343]], "O": [[7.543, 1.641, 4.636], [10.444, 6.429, 5.608], [1.869, 1.684, 6.805], [3.891, 3.566, 6.837], [4.674, 3.417, 1.62], [6.066, 8.017, 0.561], [7.357, 3.617, 2.56], [2.74, 0.058, 0.555], [5.276, 8.843, 3.998], [8.809, 5.47, 3.851], [2.653, 7.591, 6.193], [9.432, 10.611, 7.742], [8.559, 2.602, 0.188], [4.563, 0.037, 5.752], [8.194, 8.242, 9.954], [0.14, 8.395, 2.195], [1.36, 9.614, 7.755], [5.694, 3.716, 9.684], [6.84, 10.459, 9.06], [4.115, 6.164, 4.543], [6.299, 7.823, 8.418], [1.471, 0.858, 9.305], [8.599, 10.332, 0.719], [5.106, 0.97, 3.308], [0.669, 5.541, 2.819], [9.651, 7.741, 7.785], [10.105, 5.329, 8.37], [10.81, 1.126, 1.414], [5.31, 3.704, 4.432], [7.08, 10.534, 6.479], [10.219, 3.108, 3.229], [8.29, 5.329, 0.093], [3.207, 2.599, 10.734], [1.447, 5.685, 7.262], [6.024, 5.346, 0.992], [2.769, 8.377, 0.634], [4.453, 1.348, 8.356], [0.245, 9.625, 10.557], [3.681, 6.199, 1.836], [2.565, 1.755, 2.643], [6.803, 2.761, 6.742], [9.003, 2.369, 8.352], [1.885, 4.088, 4.799], [4.709, 6.271, 9.727], [6.385, 6.387, 3.42], [6.212, 1.273, 0.61], [2.019, 5.197, 0.395], [8.551, 7.571, 1.898], [7.97, 10.07, 3.567], [7.778, 7.743, 6.018], [4.893, 8.573, 6.535], [0.154, 3.651, 10.103], [2.053, 7.479, 8.953], [0.15, 6.785, 0.008], [4.042, 9.466, 8.944], [4.756, 5.977, 7.031], [9.186, 3.961, 5.896], [2.783, 8.474, 3.21], [2.092, 10.698, 4.785], [7.504, 5.262, 8.472], [5.013, 10.11, 1.357], [0.159, 9.061, 5.492], [10.049, 1.089, 5.475], [2.816, 4.387, 9.018], [6.896, 5.293, 5.989]], "Zr": [[4.93, 5.034, 2.959], [6.736, 9.987, 0.149], [4.444, 8.284, 1.866], [7.358, 3.681, 4.711], [5.246, 10.567, 7.693], [2.74, 2.3, 8.614], [8.069, 8.979, 7.857], [10.72, 4.554, 4.469], [3.941, 4.624, 10.805], [5.753, 4.139, 7.636], [6.675, 3.213, 0.586], [4.152, 1.266, 1.376], [9.77, 8.315, 0.429], [1.573, 6.869, 1.63], [3.399, 9.113, 5.03], [1.088, 5.499, 9.351], [2.957, 5.254, 6.049], [9.104, 4.02, 9.514], [8.82, 5.882, 6.797], [4.06, 7.528, 8.236], [5.841, 7.029, 5.446], [0.679, 0.085, 6.354], [2.12, 9.733, 9.821], [0.725, 7.752, 7.004], [7.893, 5.741, 2.116], [8.481, 1.348, 6.663]]}}, "run_times": ["melt and quench on the learned potential PET-MAD-S 1.6 (with VASP's single points, to correct its pressure), 6 runs (99 to 102 atoms): 5,313 to 8,990 s each on 4 vCPUs (AMD EPYC).", "r²SCAN+rVV10 relaxation in VASP, 6 runs (99 to 102 atoms): 318 to 1,070 s each on 16 vCPUs (AMD EPYC, Intel Xeon).", "r²SCAN response to a field in VASP, 4 runs (99 to 102 atoms): 1,966 to 4,041 s each on 16 vCPUs (AMD EPYC, Intel Xeon).", "r²SCAN response to a field in VASP (again, by damped steps, as the Born charges had missed their sum rule) (102 atoms): 4,430 s on 16 vCPUs (AMD EPYC).", "r²SCAN+rVV10 force constants in VASP, 4 runs (99 to 102 atoms): 673 to 1,119 s each on 16 vCPUs (AMD EPYC).", "r²SCAN+rVV10 elastic constants in VASP, 6 runs (99 to 102 atoms): 959 to 1,754 s each on 16 vCPUs (AMD EPYC, Intel Xeon).", "HSE06 levels in VASP, 4 runs (99 to 102 atoms): 189 to 520 s each on 16 vCPUs (AMD EPYC).", "r²SCAN optical spectrum in VASP, 4 runs (99 to 102 atoms): 732 to 1,266 s each on 16 vCPUs (AMD EPYC, Intel Xeon)."]}